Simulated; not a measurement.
{"formula": "CsK2PuBr6", "space_group": "P2_1/c", "property": "orbital make-up of the electronic states", "method": {"name": "r²SCAN+U (U = 1 eV on Pu), with Löwdin's projections of the states", "program": "dft", "known_error": "We haven't tested it with a U on an f shell, and without a U another choice of orbitals often changes a share by 10 to 60% of itself, and typically moves a centre by 0.1 eV, or by 0.3 for an early metal's d and 0.7 for a metal's p."}, "notes": ["The DFT code projects the states on free atoms' orbitals, made orthogonal by Löwdin's method, and our own script averages over energy, so counts and shares are approximate.", "A shell's centre is the mean energy of the middle 80% of its filled states, over all its element's atoms, and its marks are the means around their 10% and 90% points. Its count includes its share of the bonds, so a formally empty shell has one too.", "Energies are from the valence-band top, and states are counted down to −12 eV, or −17 for Cs 5p, K 3p, Pu 6d and Br 4p. A shell may have gaps between its marks, so its centre is a mean and needn't be a level. Weight in a distant band can pull a mark far out, and the centre too.", "The U lowers the filled states of the shell that it acts on and raises the empty ones, so these figures depend on its size.", "In reality the 5f states of Pu are much changed by spin–orbit coupling and by correlation, which are left out, so their figures are only a rough guide.", "The shares of the highest filled and the lowest empty state are means over any states that are degenerate with them. Those within 0.3 eV can differ, since a flatter band nearby can outweigh that state.", "The rest of the states lies in shells that aren't named, such as most elements' outer s, or in no orbital, as between the atoms. Most metals' empty p shells aren't projected on, so their neighbours' counts and shares take in part of that weight.", "The empty d shell of Cs isn't projected on, so the other atoms' shares take in part of that weight.", "The d shell of Pu is wide enough to take in part of the neighbours' states, so its weight in the filled states can be too high.", "These states are calculated without spin–orbit coupling, which would split Br 4p and Cs 5p.", "The remaining notes are on the crystal's structure and ground state.", "With spin–orbit coupling a gap in r²SCAN+U is usually too narrow, so it needn't be nearer the real one than the gap without.", "r²SCAN+U can choose the wrong magnetic order, or give one to a crystal that really has none."], "caution": "The crystal's structure or ground state is in some doubt; see the notes after the results.", "structure": {"cell": {"a": 7.956, "b": 8.62, "c": 14.049, "beta": 122.59}, "sites": [["Cs", "2a", 0, 0, 0], ["K", "4e", 0.2938, 0.0924, 0.7574], ["Pu", "2d", 0.5, 0, 0.5], ["Br", "4e", 0.1273, 0.0685, 0.2867], ["Br", "4e", 0.2955, 0.6654, 0.0847], ["Br", "4e", 0.4411, 0.2129, 0.0839]], "relaxed_in": "r²SCAN+U (U = 1 eV on Pu)", "starting_structure": "a calculated one from the Alexandria database"}, "values": {"filled_shells": {"Cs 5p": {"electrons_per_atom": 6.0, "centre_eV": -7.51, "lower_mark_eV": -7.6, "upper_mark_eV": -7.5}, "K 3p": {"electrons_per_atom": 6.0, "centre_eV": -13.04, "lower_mark_eV": -13.2, "upper_mark_eV": -13.0}, "Pu 6d": {"electrons_per_atom": 1.9, "centre_eV": null, "lower_mark_eV": null, "upper_mark_eV": -2.1}, "Pu 5f": {"electrons_per_atom": 5.2, "centre_eV": -0.57, "lower_mark_eV": -1.9, "upper_mark_eV": 0.0}, "Br 4p": {"electrons_per_atom": 5.5, "centre_eV": -1.91, "lower_mark_eV": -2.7, "upper_mark_eV": -1.2}}, "shares_within_0.3_eV_of_the_valence_band_top_percent": {"Pu 5f": 88, "Br 4p": 11, "the rest": 1}, "shares_within_0.3_eV_of_the_conduction_band_bottom_percent": {"Pu 5f": 92, "Br 4p": 6, "the rest": 1}, "shares_of_the_highest_filled_state_percent": {"Pu 5f": 97, "Br 4p": 2, "the rest": 1}, "shares_of_the_lowest_empty_state_percent": {"Pu 5f": 93, "Br 4p": 5, "the rest": 2}, "other_spins_edge_below_the_valence_band_top_eV": 1.09, "other_spins_edge_above_the_conduction_band_bottom_eV": 1.71, "top_and_bottom_have_opposite_spins": false}, "ground_state": {"method": "r²SCAN+U", "program": "dft", "energy_above_hull_meV_per_atom": 37, "magnetic_order": "ferromagnetic", "kind_of_order_is_decided_in_this_method": false}, "notes_on_the_results": {"notes": ["Part of Pu 6d lies far down, among the s bands, which pull its lower mark down to −14.1 eV, and can pull its centre too, which comes out at −4.52 eV, so neither is given as a value.", "The highest energy at which Cs 5p holds most of the states is −7.46 eV, and the next band begins 4.20 eV above that. The highest energy at which K 3p holds most of the states is −12.91 eV, and the next band begins 5.35 eV above that.", "The remaining notes are on the crystal's structure and ground state.", "The ground state's moments on plutonium are the spins alone, without the orbital moments that spin–orbit coupling brings. The real moments on plutonium, and their order, may be quite different, or they may vanish.", "The magnetic order is undecided, since the lowest states are too close to rank with confidence. The spins lie 8.0 Å or more apart and hardly couple, so they would be paramagnetic at all but the lowest temperatures.", "The electrons with a U may settle in several states, and this is the lowest that a search found in this cell."]}, "run_times": {"this_property": ["r²SCAN+U single point with density of states (20 atoms, 36 k-points, 245-point k-mesh for the density of states, spin-polarised): 4.0 min on 16 vCPUs (Intel Xeon)."]}}